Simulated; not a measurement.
{"formula": "Y3RuPt2", "space_group": "P4/mmm", "property": "Mössbauer parameters", "of": {"nucleus": "99Ru"}, "method": {"name": "r²SCAN", "program": "dft", "known_error": "In our tests its isomer shifts missed 11 measured ones by 0.06 mm/s on average, of a range of 1.9."}, "notes": ["The parameters are for atoms at rest. Velocities are for the γ ray of 89.4 keV. The coupling is eQVzz, for the excited level's tabulated quadrupole moment Q of +231 mb (Stone, IAEA, INDC(NDS)-0833, 2021).", "The isomer shift is against Ru metal, from the density at the nucleus by a straight line that is fitted to the measured shifts of 11 sites. Four of those are complex ions, which we calculated in salts of our own choice. We haven't compared this nucleus's calculated couplings with measured ones.", "Spin–orbit coupling is left out, which can move the gradients at and beside Pt. In our tests it moved some heavy elements' by next to nothing, and Bi's in Bi₂Se₃ by over half."], "structure": {"cell": {"a": 3.444, "c": 10.388}, "sites": [["Y", "1a", 0, 0, 0], ["Y", "2g", 0, 0, 0.3396], ["Ru", "1d", 0.5, 0.5, 0.5], ["Pt", "2h", 0.5, 0.5, 0.1677]], "relaxed_in": "r²SCAN", "starting_structure": "a calculated one from the Alexandria database"}, "values": {"sites": {"Ru": {"isomer_shift_mm_per_s": -0.15, "quadrupole_coupling_mm_per_s": 0.29, "Vzz_1e21_V_per_m2": 3.79, "asymmetry": 0, "Vzz_axis": "along c"}}}, "ground_state": {"method": "r²SCAN", "program": "dft", "energy_above_hull_meV_per_atom": 30, "magnetic_order": "none"}, "notes_on_the_results": {"notes": ["By Löwdin's projections, Ru's d orbitals hold 7.56 electrons, and dxy + dx²−y² − (dxz + dyz)/2 − dz² is −0.09, with z along the axis of Vzz. These counts move charge from anions to cations, so they compare only between sites with like neighbours, and to about 0.03 electron. A positive imbalance makes Vzz more positive, but uneven p orbitals, which aren't counted, often outweigh it."]}, "run_times": {"this_property": ["r²SCAN single point with electric field gradients (6 atoms, 3,240 k-points): 12 s on 16 vCPUs (AMD EPYC).", "r²SCAN single point with electric field gradients (6 atoms, 1,536 k-points): 24 s on 4 vCPUs (AMD EPYC).", "r²SCAN single point (6 atoms, 726 k-points): 15 s on 4 vCPUs (AMD EPYC).", "Together these used 5.8 vCPU-minutes."]}}